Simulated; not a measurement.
{"formula": "Sr7Mg", "space_group": "Fm-3m", "property": "orbital make-up of the electronic states", "method": {"name": "r²SCAN, with Löwdin's projections of the states", "program": "our DFT code", "known_error": "In our tests on 61 crystals, our DFT code and VASP agreed within 0.05 eV on a centre and 1 point on a share nine times in ten, but another choice of orbitals often changes a share by 10 to 60% of itself, and typically moves a centre by 0.1 eV, or by 0.3 for an early metal's d and 0.7 for a metal's p."}, "notes": ["Our DFT code projects the states on free atoms' orbitals, made orthogonal by Löwdin's method, and our own script averages over energy, so counts and shares are approximate."], "caution": "The crystal's structure or ground state is in some doubt; see the notes after the results.", "values": {"shares_at_the_fermi_level_percent": null}, "structure": {"cell": {"a": 11.85}, "sites": [["Sr", "4a", 0, 0, 0], ["Sr", "24d", 0, 0.25, 0.25], ["Mg", "4b", 0.5, 0.5, 0.5]], "relaxed_in": "r²SCAN", "starting_structure": "a calculated one from the Alexandria database"}, "ground_state": {"method": "r²SCAN", "program": "our DFT code", "energy_above_hull_meV_per_atom": 64, "magnetic_order": "antiferromagnetic"}, "notes_on_the_results": {"notes": ["This analysis names no shell of its elements.", "A run for this analysis departs from the ground state's: a moment differs by 0.16 μB. So one of the two isn't converged, or they are in different states. For that reason its figures, which follow, don't count as the crystal's values. States at the Fermi level, per eV and per atom of each element: Sr 4d 1.077. So the states there are 78% Sr 4d and 22% in other orbitals. The d shell of Sr is wide enough to take in part of its neighbours' states, so its share can be too high. All the states, of both spins, per eV and atom: 1.210 at the Fermi level. Below it they average 0.981 over 0.3 eV and 0.806 over 1.5 eV, and above it 1.047 and 1.421. Within 1.5 eV of the Fermi level, and averaged over about 0.1 eV, that density is highest (2.13) at the upper end of that range. It is lowest (0.60) at the lower end of that range.", "The remaining notes are on the crystal's structure and ground state.", "Only some starts reach its moments, and DFT often gives such a metal moments that the real one lacks, so this one's may not be real.", "In its magnetic order, a distortion strains the crystal by up to 0.6% and shifts atoms by up to 0.02 Å, which is averaged out in the structure that is given."]}, "run_times": {"this_property": ["Our DFT code, r²SCAN single point with density of states, with its SCF unconverged (32 atoms, 5×5×5 k-mesh, 9×9×9 k-mesh for the density of states, spin-polarised): 12 min on 16 vCPUs (AMD EPYC).", "Our DFT code, r²SCAN single point with density of states, with its SCF unconverged (32 atoms, 8×8×8 k-mesh, 9×9×9 k-mesh for the density of states, spin-polarised): 17 min on 32 vCPUs (Intel Xeon).", "Our DFT code, r²SCAN single point with density of states, 3 runs (32 atoms, 9×9×9 k-mesh for the density of states, spin-polarised): from 27 min (5×5×5 k-mesh) to 85 min (8×8×8 k-mesh) on 32 vCPUs, summing to 2.5 h.", "Together these used 92 vCPU-hours."]}}